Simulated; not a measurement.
{"formula": "C14H13N5O5S", "space_group": "P-1", "property": "orbital make-up of the electronic states", "method": {"name": "r²SCAN+rVV10, with Löwdin's projections of the states", "program": "our DFT code", "known_error": "In our tests on 61 crystals, our DFT code and VASP agreed within 0.05 eV on a centre and 1 point on a share nine times in ten, but another choice of orbitals often changes a share by 10 to 60% of itself, and typically moves a centre by 0.1 eV, or by 0.3 for an early metal's d and 0.7 for a metal's p."}, "notes": ["Our DFT code projects the states on free atoms' orbitals, made orthogonal by Löwdin's method, and our own script averages over energy, so counts and shares are approximate.", "A shell's centre is the mean energy of the middle 80% of its filled states, over all its element's atoms, and its marks are the means around their 10% and 90% points. Its count includes its share of the bonds, so a formally empty shell has one too.", "Energies are from the valence-band top, and states are counted down to −12 eV. A shell may have gaps between its marks, so its centre is a mean and needn't be a level. Weight in a distant band can pull a mark far out, and the centre too.", "The shares of the highest filled and the lowest empty state are means over any states that are degenerate with them. Those within 0.3 eV can differ, since a flatter band nearby can outweigh that state.", "The rest of the states lies in shells that aren't named, such as most elements' outer s, or in no orbital, as between the atoms.", "The remaining notes are on the crystal's structure and ground state.", "In a crystal of molecules, the gap in r²SCAN+rVV10 was typically 35 to 45% narrower than by G₀W₀ in our tests."], "caution": "Some of these results are doubtful; see the notes after them.", "values": {"filled_shells": {"C 2p": {"electrons_per_atom": 2.6, "centre_eV": -5.68, "lower_mark_eV": -10.1, "upper_mark_eV": -1.8}, "H 1s": {"electrons_per_atom": 0.6, "centre_eV": -6.29, "lower_mark_eV": -10.7, "upper_mark_eV": -3.7}, "O 2p": {"electrons_per_atom": 4.7, "centre_eV": -3.89, "lower_mark_eV": -7.4, "upper_mark_eV": -1.5}, "N 2p": {"electrons_per_atom": 3.5, "centre_eV": -5.57, "lower_mark_eV": -11.0, "upper_mark_eV": -1.5}, "S 3p": {"electrons_per_atom": 1.5, "centre_eV": -7.88, "lower_mark_eV": -10.8, "upper_mark_eV": -5.0}}, "shares_within_0.3_eV_of_the_valence_band_top_percent": {"C 2p": 49, "N 2p": 28, "O 2p": 20, "H 1s": 2, "the rest": 1}, "shares_within_0.3_eV_of_the_conduction_band_bottom_percent": {"C 2p": 73, "O 2p": 16, "N 2p": 5, "S 3p": 2, "the rest": 4}, "shares_of_the_highest_filled_state_percent": {"C 2p": 48, "N 2p": 28, "O 2p": 20, "H 1s": 2, "the rest": 1}, "shares_of_the_lowest_empty_state_percent": {"C 2p": 73, "O 2p": 14, "N 2p": 7, "S 3p": 2, "the rest": 5}}, "structure": {"cell": {"a": 8.706, "b": 8.635, "c": 11.342, "alpha": 76.56, "beta": 71.03, "gamma": 63.38}, "sites": [["C", "2i", 0.0148, 0.0267, 0.2386], ["C", "2i", 0.0315, 0.277, 0.4757], ["C", "2i", 0.0366, 0.6666, 0.0924], ["C", "2i", 0.043, 0.0754, 0.6597], ["C", "2i", 0.0593, 0.819, 0.4233], ["C", "2i", 0.1829, 0.0214, 0.2228], ["C", "2i", 0.2263, 0.8137, 0.407], ["C", "2i", 0.2651, 0.5808, 0.1684], ["C", "2i", 0.2802, 0.6885, 0.0583], ["C", "2i", 0.2865, 0.9176, 0.3063], ["C", "2i", 0.3196, 0.51, 0.755], ["C", "2i", 0.3917, 0.5117, 0.2398], ["C", "2i", 0.433, 0.8548, 0.8984], ["C", "2i", 0.4466, 0.3298, 0.9266], ["H", "2i", 0.0635, 0.8935, 0.8279], ["H", "2i", 0.0513, 0.5012, 0.2644], ["H", "2i", 0.0895, 0.3191, 0.9161], ["H", "2i", 0.1926, 0.5556, 0.8242], ["H", "2i", 0.2325, 0.1005, 0.1441], ["H", "2i", 0.2793, 0.2928, 0.4316], ["H", "2i", 0.3065, 0.7313, 0.4714], ["H", "2i", 0.3317, 0.8719, 0.8549], ["H", "2i", 0.3281, 0.4087, 0.708], ["H", "2i", 0.3337, 0.6172, 0.6867], ["H", "2i", 0.4161, 0.9164, 0.2933], ["H", "2i", 0.4093, 0.9805, 0.9221], ["H", "2i", 0.4363, 0.1986, 0.1659], ["O", "2i", 0.0339, 0.6143, 0.6047], ["O", "2i", 0.2868, 0.1613, 0.6911], ["O", "2i", 0.3203, 0.2874, 0.9656], ["O", "2i", 0.3851, 0.9159, 0.571], ["O", "2i", 0.3834, 0.4226, 0.3421], ["N", "2i", 0.1057, 0.5697, 0.1887], ["N", "2i", 0.1392, 0.7418, 0.0104], ["N", "2i", 0.2007, 0.2267, 0.4852], ["N", "2i", 0.4221, 0.7333, 0.0107], ["N", "2i", 0.4624, 0.4434, 0.8183], ["S", "2i", 0.2534, 0.0829, 0.6084]], "relaxed_in": "r²SCAN+rVV10", "starting_structure": "a measured one from the Crystallography Open Database"}, "ground_state": {"method": "r²SCAN+rVV10", "program": "our DFT code", "energy_above_hull_meV_per_atom": 210, "magnetic_order": "none"}, "notes_on_the_results": {"notes": ["What a shell has below the lowest energy that is counted, as in the 2s bands of N, O and F, is left out, so its count can be short. That limit may run through a band here, so the marks and centres of C 2p, H 1s, N 2p and S 3p may depend on it."]}, "run_times": {"this_property": ["Our DFT code, r²SCAN+rVV10 single point with density of states (76 atoms, 48 k-points, 384-point k-mesh for the density of states): 8.5 min on 16 vCPUs (Intel Xeon)."]}}